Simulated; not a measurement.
{"formula": "V6SnGe", "space_group": "Pm-3", "property": "plasma frequency and Fermi velocity", "method": {"name": "r²SCAN", "program": "The DFT code and BoltzTraP2 26.3.1", "known_error": "In our tests on 28 metals, its plasma frequencies missed the measured ones by 13% in the median and were mostly too high, most of all in the magnets Fe and FeSn, at 1.7 and 2.6 times the measured."}, "notes": ["BoltzTraP2 interpolated the bands from 1060 irreducible k-points. The sums over the Fermi surface are at 300 K, without spin–orbit coupling, averaged over magnetic domains. The plasma frequency is Drude's, unscreened. All electrons are taken to have one mean free path λ, which isn't calculated. Correlations that make electrons heavier are left out.", "These are the figures of the magnetic order that is given, and can change much with that order."], "caution": "The crystal's structure or ground state is in some doubt; see the notes after the results.", "structure": {"cell": {"a": 4.844}, "sites": [["V", "6f", 0.262, 0, 0.5], ["Sn", "1a", 0, 0, 0], ["Ge", "1b", 0.5, 0.5, 0.5]], "relaxed_in": "r²SCAN", "starting_structure": "a calculated one from the Open Quantum Materials Database"}, "values": {"plasma_frequency_eV": 2.56, "rms_fermi_velocity_1e5_m_per_s": 1.65, "resistivity_times_mean_free_path_1e-16_ohm_m2": 13.9, "spin_polarisation_of_current_percent": 0}, "ground_state": {"method": "r²SCAN", "program": "dft", "energy_above_hull_meV_per_atom": 40, "magnetic_order": "ferrimagnetic"}, "notes_on_the_results": {"notes": ["The mean plasma frequency is 1.82 eV for the majority spin and 1.81 eV for the minority spin, which add in squares. In these sums the two spins have 0.45 and 0.86 states per eV and atom, with root-mean-square velocities of 1.99 and 1.44 × 10⁵ m/s. With one relaxation time, the current's spin polarisation is 0%.", "The remaining notes are on the crystal's structure and ground state.", "DFT often gives a metal weak moments that the real one lacks, so this one's may not be real.", "In its magnetic order, a distortion strains the crystal by up to 0.3% and shifts atoms by up to 0.02 Å, which is averaged out in the structure that is given."]}, "run_times": {"this_property": ["r²SCAN single point with band energies, 8 runs (16 atoms, 432 k-points, spin-polarised): from 42 s (bands at 63 k-points) to 82 s (bands at 530 k-points) on 16 vCPUs (AMD EPYC), summing to 8.7 min.", "BoltzTraP2, band interpolation and Boltzmann transport, 4 runs (16 atoms): from 8 s (28 bands, 63 irreducible k-points) to 11 s (29 bands, 1,060 irreducible k-points) on 4 vCPUs (Intel Xeon), summing to 40 s.", "Together these used 2.4 vCPU-hours."]}}